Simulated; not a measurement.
{"series": "Guests making the same hops into vacancies of amorphous MoN, in which only the guest changes", "guest": "P", "host": "amorphous MoN", "what": "One P atom on a site of Mo, hopping into a vacancy of that site's element beside it. A real glass needn't diffuse by vacancies, which can close up, above all when it's warm.", "method": "Plane-wave PAW DFT in our DFT code, in neutral cells at the host's own lattice, with a Gaussian smearing of 0.1 eV and no vibrational terms. r²SCAN relaxed the atoms to about 0.025 eV/Å, and ran climbing-image elastic bands to 0.06, at the one k-point (¼, ¼, ¼) and without the program's default test that a top has only one unstable direction. Its energies are single points with a search for lower electronic states, on a shifted 2×2×2 mesh, with a smooth cutoff centred on 510 eV, and are extrapolated to no smearing. PBEsol and RPBE have the same structures, scaled to the host's volume in that functional, with no relaxation or search of their own, so a very low barrier can come out negative. They start from r²SCAN's state, or for a foreign guest from V to Ni afresh, with a moment on it.", "search": "The learned potential PET-MAD-S 1.6 tried 24 random vacancies, each with up to three of its nearest like atoms. 24 stayed open at both ends of a hop with a barrier, and each took its easiest such hop. r²SCAN ran 12 of them for the host's own atom, and these are among those that it confirmed. So they aren't a fair sample of all its sites, and probably favour that atom over a guest. A guest starts from that atom's band. The potential also relaxed three bowed paths for it, and r²SCAN ran the lowest that went another way, if that was about as low. Other neighbours' hops, and the vacancy's way back round the guest, weren't tried.", "definitions": "The substitution energy is that of exchanging a host atom for the guest, with both elements as reservoirs. It and the binding count from any lower state to which the host relaxed once its atom was put back (host_settled_by_eV). A vacancy's formation energy is against its own element too. The binding is positive where the guest makes the vacancy cheaper to form. The barrier is the path's top over its start. The activation over the host's own atom is the guest's barrier, less that atom's on the same hop and less the binding. An element's reference is its crystal, relaxed in each functional: black P, which swells by over 30% in RPBE; body-centred cubic Mo. A rate is (kT/h) exp(−barrier/kT), with that prefactor assumed, for a guest that is already at the start. It ignores the hop back, and so is no rate of diffusion. Neighbours lie within 0.45 Å of the sum of the two covalent radii. Charges and volumes are Bader's, and are null where the program warned of unstable basins at or beside the guest, and for Be, whose charges proved erratic. Moments are Hirshfeld's, and in a host that is otherwise no magnet a small one on the cell alone may be an artefact. atoms_near lists those within 3.6 Å of the guest, by their x, y and z from it in Å. band is at the one k-point, and gives each image's distance of the guest from its start in Å, and its energy in eV. Of the other bands, an unfinished one was usually stopped as too high, so its top is no saddle, and one to no well ends under 0.05 eV below its top. band's_warnings are the program's own codes. estimated_change_at_a_relaxed_volume_eV comes from the pressures and the bulk modulus, and isn't included in any value.", "lab_check": "This sort of host hasn't been checked. In metallic glasses, changes between guests in the main method's mean activation over the host's own atom missed those in measured activation energies of diffusion by 105% of their size.", "known_errors": "Sites differ, and one guest's barriers in one host scatter by a median 60% of their mean. A missed path leaves a barrier too high. Twice as many bowed paths from another seed moved 48 barriers by a mean of 0.000 eV (0.0% of their mean size). Going from the one k-point to the mesh moved 1309 barriers of voids and vacancies by a mean of 0.05 eV (5% of their mean size), and a 3×3×3 mesh then moved 16 voids' barriers by a mean of 0.02 eV (1% of their mean size). VASP's r²SCAN, on the same structures, differed from 23 barriers by a mean of 0.005 eV (0.5% of their mean size). The test of a top's order left 13 voids' barriers unchanged, 12 of them in metallic glasses. Three more, in trial cells of nitrides, gave no comparison, as the repeat found a lower start. No larger cell was tried.", "the_host": {"cells": "3 periodic cells with no surface, chosen from four or five for a low energy and no strong Bragg peak, though so small a cell can be partly ordered or demixed. Learned potentials quenched them from the melt (NEP89, under 1 GPa, at about 400 K/ps; PET-MAD-S 1.6 at about 200 K/ps), with springs to keep hot anions from pairing. The learned PET-MAD-S 1.6 annealed each briefly and kept whichever of 430 or more local disturbances, swaps of unlike atoms among them, lowered it, and r²SCAN relaxed it to about zero stress. Such a glass can still settle further, and a deposited film can be more porous, less pure or crystalline.", "atoms_in_a_cell": {"Mo": 56, "N": 56}, "in_r²SCAN_without_spin": {"density_g_cm3": 7.95, "one_cell's_rough_bulk_modulus_GPa": 240, "states_at_the_Fermi_level_per_eV_and_atom": 0.39, "mean_Bader_charges_e": {"Mo": 1.4, "N": -1.4}}}, "over_the_hops": {"on_Mo_sites": {"substitution_energy_eV": {"count": 4, "mean": {"r²SCAN": 1.58, "PBEsol": 1.51, "RPBE": 1.54}, "r²SCAN's_range": [0.56], "r²SCAN's_standard_error": 0.41, "methods'_agreement_beyond_0.05_eV": {"on_each_member's_sign": {"agree": 4, "disagree": 0}, "on_each_pair's_order": {"agree": 5, "disagree": 0, "too_close_to_tell": 1}}}, "binding_to_the_vacancy_eV": null, "barrier_eV": {"count": 4, "mean": {"r²SCAN": 1.14, "RPBE": 1.04}, "r²SCAN's_range": [0.1, 2.42], "r²SCAN's_standard_error": 0.5, "methods'_agreement_beyond_0.05_eV": {"on_each_member's_sign": {"agree": 4, "disagree": 0}, "on_each_pair's_order": {"agree": 6, "disagree": 0}}}, "activation_over_the_host's_own_atom_eV": null}}, "hops": [{"hop": 1, "cell": 1, "between_sites_of": "Mo", "no_binding": "Beside the vacancy the guest led to an arrangement that is lower for the host's own atom too, and that gain would count as binding.", "doubts": ["Some of these results are doubtful; see the notes after them."], "barrier_eV": {"r²SCAN": 0.64, "PBEsol": 0.74, "RPBE": 0.59}, "end_over_start_eV": {"r²SCAN": -0.65, "PBEsol": -0.48, "RPBE": -0.46}, "substitution_energy_eV": {"PBEsol": 2.29, "RPBE": 2.38}, "barrier_of_the_host's_own_atom_eV": {"r²SCAN": 0.97, "PBEsol": 1.08, "RPBE": 1.12}, "vacancy's_formation_energy_with_no_guest_eV": {"PBEsol": 2.92, "RPBE": 2.32}, "barrier_in_VASP_on_the_same_structures_eV": {"r²SCAN": 0.63}, "log10_of_the_hop's_rate_per_s": {"100 °C": {"r²SCAN": 4.3, "PBEsol": 3.0, "RPBE": 4.9, "spread": 1.9}, "400 °C": {"r²SCAN": 8.4, "PBEsol": 7.6, "RPBE": 8.7, "spread": 1.1}}, "in_r²SCAN": {"with_no_vacancy": {"distance_from_the_site_Å": 0.3, "neighbours": {"Mo": {"count": 8, "mean_Å": 2.82}, "N": {"count": 2, "shortest_Å": 1.73, "mean_Å": 1.77}}, "charge_e": 0.95, "volume_Å³": 11.1, "moment_μB": 0.0}, "at_the_start": {"neighbours": {"Mo": {"count": 5, "shortest_Å": 2.55, "mean_Å": 2.75}, "N": {"count": 2, "shortest_Å": 1.73, "mean_Å": 1.78}}, "charge_e": 1.01, "volume_Å³": 11.6, "moment_μB": 0.0, "cell's_moment_μB": 0.4, "atoms_near": "N -0.93 -1.43 -0.30; N 1.56 -0.51 -0.80; N 0.65 2.20 -0.52; Mo -0.77 1.67 -1.76; Mo -2.57 0.12 0.03; Mo 0.57 0.39 2.54; N 1.09 -1.69 1.82; Mo -1.56 -1.05 -2.35; Mo 0.92 -0.29 -2.86; Mo 2.77 -0.99 0.96; Mo -0.64 -2.86 1.29; Mo 0.20 -2.82 -1.66; N -2.55 1.90 -0.91; N 0.50 2.34 2.30; Mo 1.99 2.52 0.92; N -2.05 -1.68 2.18; Mo 3.22 0.73 -1.27"}, "at_the_top": {"neighbours": {"Mo": {"count": 3, "shortest_Å": 2.25, "mean_Å": 2.32}}, "charge_e": -0.25, "volume_Å³": 16.7, "moment_μB": 0.0, "atoms_near": "Mo -2.04 -0.21 -0.93; Mo 1.28 -0.02 1.87; N -0.58 -1.92 -1.31; Mo -1.39 -0.31 2.00; N 1.53 1.50 -1.70; N 1.26 1.99 1.47; N 1.70 -2.11 0.87; N -1.40 -2.25 1.30; N -1.77 1.68 -1.69; N -2.85 0.63 0.79; Mo -0.19 1.29 -2.81; Mo 0.03 -3.11 0.13; N 2.32 -1.31 -1.98; Mo 2.65 2.09 0.01; N 0.14 -1.23 3.23"}, "moving_most_across_the_top": "the guest", "at_the_end": {"neighbours": {"Mo": {"count": 5, "shortest_Å": 2.57, "mean_Å": 2.81}, "N": {"count": 3, "shortest_Å": 1.7, "mean_Å": 1.72}}, "charge_e": 1.97, "volume_Å³": 8.2, "moment_μB": 0.0}, "jump_Å": 3.01, "neighbours_left_behind": 7, "other_atoms_that_moved_over_1_Å": ["N 1.1", "Mo 1.0"], "band": [[0.0, 0.0], [0.1, 0.1], [0.1, 0.23], [0.5, 0.11], [0.6, 0.21], [1.2, 0.74], [1.9, -0.58], [2.0, -1.14], [2.1, -0.55], [2.4, -0.33], [3.0, -0.69]], "band's_warnings": ["neb_end_point"], "other_bands'_tops_eV": ["1.04"], "moved_with_spin": false, "rise_in_the_cell's_pressure_from_start_to_top_GPa": 0.51, "estimated_change_at_a_relaxed_volume_eV": {"barrier": 0.01}}, "notes_on_the_results": {"doubts": ["Between its ends the band dips 0.4 eV below both, so the barrier isn't that of leaving the lowest state on the way."]}}, {"hop": 2, "cell": 1, "between_sites_of": "Mo", "no_binding": "The guest's places with and without the vacancy are 1.0 Å apart, so the difference between two sites might count as binding.", "barrier_eV": {"r²SCAN": 0.1, "PBEsol": 0.12, "RPBE": 0.1}, "end_over_start_eV": {"r²SCAN": -1.61, "PBEsol": -1.38, "RPBE": -1.49}, "substitution_energy_eV": {"r²SCAN": 1.58, "PBEsol": 1.62, "RPBE": 1.64}, "barrier_of_the_host's_own_atom_eV": {"r²SCAN": 1.17, "PBEsol": 1.1, "RPBE": 1.17}, "vacancy's_formation_energy_with_no_guest_eV": {"r²SCAN": 1.93, "PBEsol": 2.22, "RPBE": 1.52}, "log10_of_the_hop's_rate_per_s": {"100 °C": {"r²SCAN": 11.5, "PBEsol": 11.3, "RPBE": 11.6, "spread": 0.3}, "400 °C": {"r²SCAN": 12.4, "PBEsol": 12.3, "RPBE": 12.4, "spread": 0.1}}, "in_r²SCAN": {"with_no_vacancy": {"distance_from_the_site_Å": 0.6, "neighbours": {"Mo": {"count": 4, "shortest_Å": 2.6, "mean_Å": 2.85}, "N": {"count": 3, "shortest_Å": 1.65, "mean_Å": 1.68}}, "charge_e": 2.34, "volume_Å³": 7.3, "moment_μB": 0.0, "cell's_moment_μB": 0.3}, "at_the_start": {"neighbours": {"Mo": {"count": 3, "shortest_Å": 2.63, "mean_Å": 2.81}, "N": {"count": 3, "shortest_Å": 1.63, "mean_Å": 1.68}}, "charge_e": 2.49, "volume_Å³": 6.9, "moment_μB": 0.0}, "at_the_top": {"neighbours": {"Mo": {"count": 3, "shortest_Å": 2.75, "mean_Å": 2.93}, "N": {"count": 3, "shortest_Å": 1.59, "mean_Å": 1.65}}, "charge_e": 2.75, "volume_Å³": 6.7, "moment_μB": 0.0, "atoms_near": "N -1.36 0.61 0.56; N 1.27 1.08 -0.18; N 0.68 -1.40 0.65; N -1.77 -1.63 -1.00; N 1.56 -1.06 -1.91; Mo 2.57 -0.97 -0.17; N -0.93 1.21 -2.35; Mo -0.09 -2.17 -2.04; Mo -2.85 -0.95 0.56; Mo 0.48 2.56 -1.72; N 0.10 2.12 2.40; Mo -1.50 2.69 1.12; Mo 0.93 3.10 0.81; Mo 1.77 -1.83 2.44; Mo 0.75 0.08 -3.47"}, "moving_most_across_the_top": "the guest", "at_the_end": {"neighbours": {"Mo": {"count": 3, "shortest_Å": 2.87, "mean_Å": 2.94}, "N": {"count": 4, "shortest_Å": 1.63, "mean_Å": 1.64}}, "charge_e": 3.54, "volume_Å³": 3.7, "moment_μB": 0.0}, "jump_Å": 2.35, "neighbours_left_behind": 4, "other_atoms_that_moved_over_1_Å": ["N 1.1", "N 1.1"], "band": [[0.0, 0.0], [0.2, 0.07], [0.8, -0.05], [1.2, -0.94], [1.3, -1.24], [1.3, -0.67], [1.8, -0.53], [2.0, -0.47], [2.2, -1.17], [2.3, -1.38], [2.4, -1.62]], "moved_with_spin": false, "rise_in_the_cell's_pressure_from_start_to_top_GPa": 0.17, "estimated_change_at_a_relaxed_volume_eV": {"barrier": 0.0}}, "notes_on_the_results": {"doubts": ["At the end, a host atom lies over 1 Å from its place in the hop of the host's own atom."]}}, {"hop": 3, "cell": 2, "between_sites_of": "Mo", "no_binding": "The guest's places with and without the vacancy are 2.0 Å apart, so the difference between two sites would count as binding.", "doubts": ["At the start, the guest lies over 1 Å from its place in the hop of the host's own atom.", "Some of these results are doubtful; see the notes after them."], "barrier_eV": {"r²SCAN": 1.4, "PBEsol": 1.16, "RPBE": 1.13}, "end_over_start_eV": {"r²SCAN": 1.35, "PBEsol": 1.21, "RPBE": 1.13}, "substitution_energy_eV": {"r²SCAN": 0.56, "PBEsol": 0.52, "RPBE": 0.61}, "barrier_of_the_host's_own_atom_eV": {"r²SCAN": 1.79, "PBEsol": 1.87, "RPBE": 1.65}, "vacancy's_formation_energy_with_no_guest_eV": {"r²SCAN": 1.06, "PBEsol": 1.34, "RPBE": 0.83}, "log10_of_the_hop's_rate_per_s": {"100 °C": {"r²SCAN": -6.0, "PBEsol": -2.8, "RPBE": -2.4, "spread": 3.6}, "400 °C": {"r²SCAN": 2.7, "PBEsol": 4.5, "RPBE": 4.7, "spread": 2.0}}, "in_r²SCAN": {"with_no_vacancy": {"distance_from_the_site_Å": 0.4, "neighbours": {"Mo": {"count": 4, "shortest_Å": 2.36, "mean_Å": 2.58}, "N": {"count": 1, "shortest_Å": 1.72, "mean_Å": 1.72}}, "charge_e": 0.38, "volume_Å³": 12.9, "moment_μB": 0.0}, "at_the_start": {"neighbours": {"Mo": {"count": 5, "shortest_Å": 2.5, "mean_Å": 2.7}, "N": {"count": 1, "shortest_Å": 1.77, "mean_Å": 1.77}}, "charge_e": 0.11, "volume_Å³": 17.7, "moment_μB": 0.0, "cell's_moment_μB": 1.1, "atoms_near": "N 1.22 0.19 1.28; Mo 0.53 2.25 -0.95; Mo 0.06 1.74 1.89; Mo -2.19 1.47 0.07; N 1.76 -2.01 -0.52; Mo 2.75 -0.38 -0.12; N -1.29 1.91 -1.70; N 2.42 1.51 -0.98; Mo 0.06 -3.02 0.08; N 0.59 -2.34 1.91; N -1.98 -2.11 1.28; N -1.87 1.54 2.14; Mo -2.91 -1.59 -0.44; Mo -2.60 -0.30 2.13; N -1.47 -2.80 -1.24; Mo 2.18 -1.23 2.44; N -3.40 0.28 -1.04"}, "at_the_top": {"neighbours": {"Mo": {"count": 6, "shortest_Å": 2.58, "mean_Å": 2.78}, "N": {"count": 2, "shortest_Å": 1.73, "mean_Å": 1.88}}, "charge_e": 0.61, "volume_Å³": 14.6, "moment_μB": 0.0, "atoms_near": "N 1.50 0.83 0.22; N 0.85 -1.61 0.89; N -1.79 -1.55 0.68; Mo -2.12 0.40 1.42; Mo 0.45 2.28 1.28; Mo -1.66 2.08 -0.68; Mo -2.37 -0.97 -1.15; Mo -0.67 -1.54 2.39; Mo 1.17 2.42 -1.33; N -0.88 -2.16 -1.89; N 2.21 -1.54 -1.39; N -1.49 2.27 1.39; Mo 2.57 -0.64 1.55; Mo 0.68 -3.09 -0.89; N -0.52 2.47 -2.30; Mo 3.28 0.07 -1.00; N -2.85 0.87 -1.83"}, "moving_most_across_the_top": "the guest", "at_the_end": {"neighbours": {"Mo": {"count": 6, "mean_Å": 2.82}, "N": {"count": 2, "shortest_Å": 1.72, "mean_Å": 1.76}}, "charge_e": 1.02, "volume_Å³": 13.4, "moment_μB": 0.0}, "jump_Å": 1.16, "neighbours_left_behind": 3, "other_atoms_that_moved_over_1_Å": [], "band": [[0.0, 0.0], [0.3, 0.19], [0.7, 0.34], [0.7, 0.23], [0.7, 0.39], [0.8, 0.51], [0.8, 0.83], [0.8, 1.11], [0.9, 1.14], [1.0, 1.38], [1.2, 1.34]], "other_bands'_tops_eV": ["1.59"], "moved_with_spin": false, "rise_in_the_cell's_pressure_from_start_to_top_GPa": 0.06, "estimated_change_at_a_relaxed_volume_eV": {"barrier": 0.0}}, "notes_on_the_results": {"doubts": ["The end lies under 0.05 eV below the top, on the band or in the single points, so the guest may fall straight back."]}}, {"hop": 4, "cell": 3, "between_sites_of": "Mo", "no_binding": "The guest's places with and without the vacancy are 2.4 Å apart, so the difference between two sites would count as binding.", "doubts": ["At the start, the guest lies over 1 Å from its place in the hop of the host's own atom."], "barrier_eV": {"r²SCAN": 2.42, "PBEsol": 2.09, "RPBE": 2.35}, "end_over_start_eV": {"r²SCAN": 1.26, "PBEsol": 0.9, "RPBE": 1.45}, "substitution_energy_eV": {"r²SCAN": 1.62, "PBEsol": 1.62, "RPBE": 1.53}, "barrier_of_the_host's_own_atom_eV": {"r²SCAN": 1.16, "PBEsol": 1.19, "RPBE": 1.07}, "vacancy's_formation_energy_with_no_guest_eV": {"PBEsol": 1.6, "RPBE": 0.71}, "log10_of_the_hop's_rate_per_s": {"100 °C": {"r²SCAN": -19.8, "PBEsol": -15.4, "RPBE": -18.9, "spread": 4.4}, "400 °C": {"r²SCAN": -4.9, "PBEsol": -2.5, "RPBE": -4.5, "spread": 2.4}}, "in_r²SCAN": {"with_no_vacancy": {"distance_from_the_site_Å": 0.6, "neighbours": {"Mo": {"count": 5, "shortest_Å": 2.37, "mean_Å": 2.67}, "N": {"count": 2, "shortest_Å": 1.68, "mean_Å": 1.7}}, "charge_e": 1.26, "volume_Å³": 10.2, "moment_μB": 0.0}, "at_the_start": {"neighbours": {"Mo": {"count": 2, "shortest_Å": 2.85, "mean_Å": 2.89}, "N": {"count": 4, "shortest_Å": 1.62, "mean_Å": 1.66}}, "charge_e": 3.51, "volume_Å³": 3.9, "moment_μB": 0.0, "cell's_moment_μB": 0.6, "atoms_near": "N 1.06 0.80 0.93; N -0.51 0.65 -1.42; N 0.20 -1.64 -0.30; N -1.41 -0.28 0.88; Mo -2.66 0.28 -0.98; Mo -1.68 -2.39 0.15; Mo 1.91 -0.46 2.37; N 2.22 -0.52 -2.14; N 2.49 -1.69 0.88; Mo 0.78 -2.91 1.19; Mo -0.89 -1.48 2.78; Mo 0.54 0.04 -3.24; N -1.35 2.39 1.90; Mo 0.34 1.97 2.76; Mo -2.69 0.88 2.08; N 0.27 0.03 3.55; N 0.05 -1.85 -3.07; Mo -1.27 2.50 -2.26"}, "at_the_top": {"neighbours": {"Mo": {"count": 2, "shortest_Å": 2.91, "mean_Å": 2.93}, "N": {"count": 5, "shortest_Å": 1.66, "mean_Å": 1.83}}, "charge_e": 3.07, "volume_Å³": 4.8, "moment_μB": 0.0, "cell's_moment_μB": 0.3, "atoms_near": "N -1.02 0.75 -1.07; N 0.79 0.99 1.10; N -0.24 -1.76 -0.08; N -1.47 -0.33 1.22; N 1.50 -0.18 -1.43; N 1.91 -1.58 1.32; Mo -2.85 0.58 0.10; Mo -0.07 0.53 -2.90; Mo -2.22 -2.12 0.51; Mo 1.51 -0.13 2.73; N -1.98 2.08 1.29; Mo -0.43 2.03 2.50; N -0.48 -1.51 -2.88; Mo 2.95 -1.57 -0.45; Mo 0.35 -3.00 1.54; Mo -0.08 -3.01 -1.65; Mo -1.23 -1.19 3.13"}, "moving_most_across_the_top": "the guest", "at_the_end": {"neighbours": {"Mo": {"count": 1, "shortest_Å": 2.79, "mean_Å": 2.79}, "N": {"count": 4, "shortest_Å": 1.65, "mean_Å": 1.68}}, "charge_e": 3.46, "volume_Å³": 3.9, "moment_μB": 0.0}, "jump_Å": 1.15, "neighbours_left_behind": 3, "other_atoms_that_moved_over_1_Å": ["N 1.3"], "band": [[0.0, 0.0], [0.0, 0.09], [0.0, 0.25], [0.1, 0.5], [0.1, 0.68], [0.1, 1.16], [0.2, 1.83], [0.4, 2.15], [0.8, 2.57], [1.1, 1.4], [1.1, 1.43]], "band's_warnings": ["neb_end_point"], "moved_with_spin": false, "rise_in_the_cell's_pressure_from_start_to_top_GPa": -1.31, "estimated_change_at_a_relaxed_volume_eV": {"barrier": -0.01}}}], "run_times": ["r²SCAN relaxations and elastic bands in our DFT code, for a hop into a vacancy, 8 runs (111 atoms): 51 to 178 s each on one H100.", "searches for lower electronic states, and single points in r²SCAN, PBEsol and RPBE, in our DFT code, 6 runs (111 to 112 atoms): 28 to 104 s each on one H200.", "a search for paths on the learned potential PET-MAD-S 1.6, 4 runs (111 atoms): 822 to 857 s each on 4 vCPUs (AMD EPYC).", "searches for lower electronic states, and single points in r²SCAN, PBEsol and RPBE, in our DFT code, 9 runs (111 to 112 atoms): 33 to 144 s each on one H100.", "r²SCAN relaxations in our DFT code, of a guest on the host's site, 4 runs (112 atoms): 197 to 323 s each on 8 vCPUs (AMD EPYC 9755).", "r²SCAN relaxation of an element's crystal in our DFT code, 2 runs (1 to 4 atoms): 9 to 27 s each on 8 vCPUs (AMD EPYC).", "PBEsol relaxation of an element's crystal in our DFT code, 2 runs (1 to 4 atoms): 7 to 21 s each on 8 vCPUs (AMD EPYC).", "RPBE relaxation of an element's crystal in our DFT code, 2 runs (1 to 4 atoms): 6 to 36 s each on 8 vCPUs (AMD EPYC)."]}